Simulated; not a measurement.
{"formula": "Sr2ZnSn2OS6", "space_group": "P-42_1m", "property": "relaxed structure and ground state", "method": {"name": "PBE", "program": "VASP 6.6.1", "in_general": "The crystal is relaxed with density functional theory in VASP, a plane-wave PAW code, using PBE, a GGA functional, with spin. DFT starts from a learned potential's guess (PET-MAD or PET-OMat) where that lies near the starting structure, and from the starting structure too where the guess goes far. A few collinear magnetic orders are tried wherever a moment survives, and the relaxation keeps the starting symmetry unless such an order lowers it. All this is at 0 K, for perfectly ordered crystals, without zero-point energy, spin–orbit coupling, a Hubbard U or long-range dispersion forces. VASP gives the energies, forces and stresses, and our own optimiser moves the atoms and the cell, with the stress corrected for the finite cutoff."}, "values": {"volume_Å3_per_atom": 25.6, "density_g_per_cm3": 3.71, "formation_energy_eV_per_atom": -1.22, "band_gap_eV": 1.89, "least_direct_gap_eV": 1.93, "magnetic_order": "none"}, "structure": {"cell": {"a": 9.786, "c": 6.415}, "sites": [["Sr", "4e", 0.1566, 0.6566, 0.4902], ["Zn", "2a", 0, 0, 0], ["Sn", "4e", 0.3668, 0.8668, 0.9332], ["O", "2c", 0, 0.5, 0.21], ["S", "4e", 0.3664, 0.8664, 0.3006], ["S", "8f", 0.0635, 0.1639, 0.249]], "relaxed_in": "PBE", "starting_structure": "a measured one from the Crystallography Open Database", "before_relaxation": {"space_group": "P-42_1m", "cell": {"a": 9.664, "c": 6.33}, "sites": [["Sr", "4e", 0.1571, 0.6571, 0.4916], ["Zn", "2a", 0, 0, 0], ["Sn", "4e", 0.3664, 0.8664, 0.9294], ["O", "2c", 0, 0.5, 0.2106], ["S", "4e", 0.366, 0.866, 0.296], ["S", "8f", 0.0637, 0.1642, 0.2521]]}}, "measured": ["The calculation began from the structure of COD 1566786 (Cheng et al., Chemical Science, 2022, doi:10.1039/D2SC00099G)."], "notes_on_the_results": {"notes": ["Relaxed Sr₂ZnSn₂OS₆: space group P-42_1m, 24 atoms in the primitive cell, 25.60 Å³ per atom, 3.71 g/cm³", "Neighbours: Sr has 1 O at 2.82 Å and 7 S (3 at 3.15, 2 at 3.18 and 2 at 3.21 Å). Zn has 4 S at 2.35 Å [ZnS₄ tetrahedron, angles 94 to 118°]. Sn has 1 O at 2.06 Å and 3 S (1 at 2.36 and 2 at 2.40 Å) [SnOS₃ tetrahedron, angles 97 to 119°]. O has 2 Sn at 2.06 Å (127° apart) and 2 Sr at 2.82 Å. S1 has 1 Sn at 2.36 Å and 3 Sr at 3.15 Å. S2 has 1 Zn at 2.35 Å, 1 Sn at 2.40 Å (Zn–S–Sn 108°) and 2 Sr at 3.18 and 3.21 Å. The shortest Sn–Sn distance is 3.69 Å, Zn–Sn 3.84 Å and Sr–Sn 3.93 Å.", "Formation energy: −1.220 eV per atom, from fcc Sr (space group Fm-3m), hcp Zn (space group P6_3/mmc), grey Sn (space group Fd-3m), O₂ molecules and orthorhombic S₈ (space group Fddd).", "Magnetism: no moments survive from a start with parallel spins.", "Band gap (PBE): 1.89 eV, indirect, from M to Γ. The least direct gap is 1.93 eV, at Γ."]}, "run_times": {"this_calculation": ["The learned potential PET-MAD, first guess at the structure, which DFT may not use (24 atoms): 14 s on 4 vCPUs (AMD EPYC).", "VASP, PBE single point, 2 runs (24 atoms): 1.8 min (8 k-points, spin-polarised, light settings) and 2.4 min (45 k-points) on 32 vCPUs (Intel Xeon).", "The learned potential PET-OMat, finite-difference Hessian to precondition DFT's relaxation (24 atoms): 13 s on 4 vCPUs (AMD EPYC).", "VASP, PBE relaxation (24 atoms, 8 k-points, 3 steps): 3.5 min on 32 vCPUs (AMD EPYC).", "VASP, PBE single point with band energies (24 atoms, 16 k-points, bands at 50 k-points): 11 min on 32 vCPUs (AMD EPYC).", "Together these used 10 vCPU-hours."]}}